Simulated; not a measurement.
{"formula": "Li3Sc3HfS8", "space_group": "R-3m", "property": "relaxed structure and formation energy", "method": {"name": "r²SCAN", "program": "dft", "known_error": "On compounds other than oxides and halides in our tests, it missed measured formation enthalpies by 0.06 eV per atom and volumes by 1.6% on average. Its competing phases and elements may have used any of our builds. Put on one zero, their energies agreed within 0.13 meV per atom in nine of ten, but about one magnetic run in fifty ended in another state."}, "notes": ["A learned potential took the relaxation's first steps, and DFT finished it. No distortion of lower symmetry was looked for, except any that an order of spins or orbitals brings, so the crystal may be unstable against one.", "The values with spin–orbit coupling rest on a further run, with no atom moved. All the others leave it out.", "The hull is built from a list of measured and predicted phases of these elements, in the same method. Most of those were relaxed by a learned potential and then loosely by DFT, which in a few left the potential's cell as it was.", "In our tests the cohesive energies of 22 transition metals missed by 0.4 eV per atom on average, and a compound carries its elements' errors in proportion.", "A label such as S1 counts that element's sites, in the structure's order.", "Our list of phases has no other structure of this formula, so none was compared.", "The gap in r²SCAN is typically 20 to 30% too narrow, by our tests."], "structure": {"cell": {"a": 7.373, "c": 18.329}, "sites": [["Li", "9d", 0.5, 0, 0.5], ["Sc", "9e", 0.5, 0, 0], ["Hf", "3a", 0, 0, 0], ["S", "6c", 0, 0, 0.2538], ["S", "18h", 0.1643, 0.8357, 0.0787]], "relaxed_in": "r²SCAN", "before_relaxation": {"source": "a calculated one from the Alexandria database", "space_group": "R-3m", "cell": {"a": 7.376, "c": 18.396}, "sites": [["Li", "9d", 0.5, 0, 0.5], ["Sc", "9e", 0.5, 0, 0], ["Hf", "3a", 0, 0, 0], ["S", "6c", 0, 0, 0.2535], ["S", "18h", 0.1643, 0.8357, 0.0789]]}}, "values": {"formation_energy_eV_per_atom": -1.981, "energy_above_hull_meV_per_atom": 3, "cohesive_energy_eV_per_atom": 5.1, "band_gap_eV": 1.72, "gap_is_direct": true, "least_direct_gap_eV": 1.72, "density_g_per_cm3": 3.41, "volume_Å3_per_atom": 19.18, "magnetic_order": "none", "formation_energy_with_spin_orbit_eV_per_atom": -1.98, "band_gap_with_spin_orbit_eV": 1.67, "least_direct_gap_with_spin_orbit_eV": 1.67, "dimensions_of_bonding": 3, "is_polar": false, "nearest_neighbours_Å": {"Hf–S": 2.55, "Sc–S": 2.58, "Li–S": 2.66}, "neighbours": {"Li": "6 S at 2.66 Å [LiS₆ octahedron, angles 86 to 94°]", "Sc": "6 S at 2.58 Å [ScS₆ octahedron]", "Hf": "6 S at 2.55 Å [HfS₆ octahedron]", "S1": "3 Sc at 2.58 Å and 3 Li at 2.66 Å", "S2": "1 Hf at 2.55 Å, 2 Sc at 2.58 Å and 2 Li at 2.66 Å"}, "shortest_distances_of_other_pairs_Å": {"Li–Li": 3.69, "Sc–Sc": 3.69, "Sc–Hf": 3.69, "Li–Sc": 3.72, "Li–Hf": 3.72}, "lowest_mixture_of_other_formulas": [{"formula": "LiScS2", "space_group": "R-3m", "share_of_atoms": 0.533, "formation_energy_eV_per_atom": -2.023, "structure_is_from": "the Materials Project"}, {"formula": "LiScHfS4", "space_group": "Imma", "share_of_atoms": 0.467, "formation_energy_eV_per_atom": -1.938, "structure_is_from": "Alexandria"}], "energy_above_that_mixture_meV_per_atom": 3}, "notes_on_the_results": {"notes": ["Through its 6 S, Li shares edges with 4 Li, 4 Sc and 2 Hf, and corners with 6 Sc. Through its 6 S, Sc shares edges with 4 Li, 4 Sc and 2 Hf, and corners with 6 Li. Through its 6 S, Hf shares edges with 6 Li and 6 Sc.", "The formation energy is relative to bcc Li, hcp Sc (ferromagnetic in r²SCAN, unlike the real metal; the moments lower that metal by about 40 meV per Sc atom), hcp Hf and orthorhombic S₈.", "The relaxed crystal is itself among the listed phases, one from Alexandria.", "No moments survive from a start with parallel spins.", "The band gap is direct, at Γ."]}, "run_times": {"relaxation_and_ground_state": ["The learned potential PET-MAD, first guess at the structure, which DFT may not use (15 atoms): 10 s on 4 vCPUs (Intel Xeon).", "r²SCAN single point, 3 runs (15 atoms): from 9 s (3×3×3 k-mesh, spin-polarised) to 17 s (5×5×5 k-mesh) on 4 vCPUs, summing to 36 s.", "r²SCAN relaxation (15 atoms, 3×3×3 k-mesh, 5 steps): 21 s on 4 vCPUs (Intel Xeon).", "r²SCAN single point with band energies, 2 runs (15 atoms, 3×3×3 k-mesh): 5 s (bands at 3 k-points) and 9 s (bands at 32 k-points) on 4 vCPUs (AMD EPYC).", "r²SCAN+SOC single point with band energies (15 atoms, 3×3×3 k-mesh, bands at 8 k-points): 11 s on 16 vCPUs (Intel Xeon).", "Together these used 8.3 vCPU-minutes."]}}